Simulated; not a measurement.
{"formula": "CaNiCuAl", "space_group": "R3m", "property": "optical response and colour of a metal", "method": {"name": "r²SCAN", "program": "dft", "known_error": "In our tests on 21 metals, its reflectance near 633 nm missed the measured one by 4 percentage points in the median, but by 19 to 28 in copper, TiN and AuAl₂, and in an earlier test by 38 in VN."}, "notes": ["The spectrum is that of independent particles, without local fields or spin–orbit coupling. The free electrons' damping isn't calculated, but taken as 0.1 eV. The transitions between bands are smeared by 0.1 eV, and their lifetimes, which would smooth peaks and dips, are left out.", "A reflectance is a flat surface's at normal incidence, and the colour is that of its mirror reflection in daylight. They and ε are means over polarisations. The film is free-standing and has that mean ε, and the sunlight is AM1.5G. The sphere is far smaller than the wavelength, and a value for a range is a mean over photon energy.", "r²SCAN puts the filled d bands of Cu too high, so any transitions from them begin too low, in a true metal by some tenths of an eV.", "The lowest plasmon is taken as the first energy at which ε₁ rises through zero with an ε₂ under 2, or under 5 if that zero is sharp. The strongest peak of energy loss can lie far higher. Over 8 eV ε₁ often grazes zero, so the plasmon can be many eV wide, and another zero could have counted. Its energy hasn't been tested against measurement."], "values": {"unscreened_plasma_energy_of_free_electrons_eV": 5.94, "least_unscreened_plasma_energy_over_polarisations_eV": 3.55, "polarisation_of_plasmon_and_onset": "across c", "lowest_plasmon_eV": 11.92, "interband_onset_eV": null, "reflectance_percent": {"450 nm": 52, "550 nm": 54, "633 nm": 56, "650 nm": 57}, "permittivity_at_633_nm": {"ε1": -4.5, "ε2": 9.0}, "interband_ε2": {"0.5 eV": 33, "0.75 eV": 14, "1 eV": 11, "1.25 eV": 14, "1.5 eV": 9.0, "2 eV": 8.9, "3 eV": 6.0, "5 eV": 4.7}, "plasmonic_quality_−ε1/ε2_at_633_nm": 0.5, "colour_CIELAB": {"L*": 79, "a*": 0, "b*": 2, "C*": 2}, "sunlight_absorbed_by_an_opaque_piece_percent": 35, "daylight_through_a_10_nm_film_percent": 40, "width_of_hyperbolic_range_eV": 0.0, "absorption_of_a_small_sphere_in_water_um2_per_um3": {"400 to 700 nm": 28, "700 to 1350 nm": 5.7}, "mean_interband_ε2_from_800_to_2500_nm": 14}, "structure": {"cell": {"a": 4.166, "c": 14.863}, "sites": [["Ca", "3a", 0, 0, 0], ["Ni", "3a", 0, 0, 0.188], ["Cu", "3a", 0, 0, 0.8093], ["Al", "3a", 0, 0, 0.506]], "relaxed_in": "r²SCAN", "starting_structure": "a calculated one from the Alexandria database"}, "ground_state": {"method": "r²SCAN", "program": "dft", "energy_above_hull_meV_per_atom": 70, "magnetic_order": "none"}, "notes_on_the_results": {"notes": ["The free electrons' plasma energy is 5.94 eV (6.8 across c and 3.6 along c). The plasmon is given for light polarised across c, where the crystal conducts best. That polarisation's ε₁ first rises through zero at 4.16 eV, but with an ε₂ of 3.2 that is too damped to count as a plasmon. With such a loss a zero counts only if its width is under a fifth of its energy, and this one's width is 1.06 eV. The lowest zero that is sharp, or has little loss, is the plasmon at 11.92 eV.", "Up to 8 eV, the mean ε₂ of the transitions between bands has local peaks of 14 at 1.2 eV, 9.7 at 2.2 eV and 5.4 at 4.6 eV. For light polarised across c, the ε₂ of the transitions between bands is already over 1 at 0.3 eV, the lowest energy that is looked at, so no onset is given. A clear window, in which it stays under 1 just above the plasmon, is looked for only where the plasmon lies under 5 eV.", "At 633 nm, by axis, ε is −8.2 + 8.4i across c and 2.9 + 10i along c. Depending on the polarisation, it reflects 65% across c and 38% along c, a contrast of 27 points.", "Between 0.5 and 5 eV, a small sphere of it in water absorbs with its most prominent peak at 3.64 eV, where its cross-section for each volume is 84 μm² per μm³ and ε is −2.6 + 3.5i for the polarisation that absorbs most. The sphere's plasmon needs ε₁ near −3.5 and a small ε₂.", "From 2.41 eV to 4.15 eV, ε₁ is negative for one polarisation and positive for another, and that is the widest of several such stretches. But to count as hyperbolic it has to be larger in size than ε₂ in both, and no such range is 0.05 eV wide. Within that stretch it comes nearest at 3.96 eV, where ε is −1.2 + 3.1i across c and 1.6 + 5.7i along c."]}, "run_times": {"this_property": ["r²SCAN single point with independent-particle optics (4 atoms, 972 k-points, 59 bands, k·p interpolation between the k-points): 50 s on 4 vCPUs (AMD EPYC)."]}}